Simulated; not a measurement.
{"formula": "Co2SiO4", "space_group": "Pnma", "property": "surface energy and band edges", "of": {"face": "(1 1 0)", "termination": "2 O, with SiO at 0.75 Å beneath it as cut"}, "method": {"name": "r²SCAN+U (U = 2.3 eV on Co) on a slab", "program": "dft"}, "notes": ["The cut isn't flat, but goes round some atoms.", "The cut breaks 21.0 Co–O (2.05 to 2.17 Å) bonds per nm², for the two new faces together.", "In the slab, the orbitals that have a U started from the crystal's own filling. The free atoms were slightly shaken. The outer ions' other fillings weren't searched, and one may lie lower.", "The slab is bare and stoichiometric. A learned potential (PET-OMat) chose its cut and starting positions, from which r²SCAN+U relaxed it, with its middle held.", "The remaining notes are on the crystal's structure and ground state.", "In our tests on oxides, the gap in r²SCAN with a U missed measured ones by 0.5 eV on average, and was about as often too wide as too narrow.", "r²SCAN+U can choose the wrong magnetic order, or give one to a crystal that really has none."], "caution": "Some of these results are doubtful; see the notes after them.", "structure": {"cell": {"a": 10.265, "b": 6.027, "c": 4.799}, "sites": [["Co", "4a", 0, 0, 0], ["Co", "4c", 0.2207, 0.25, 0.4899], ["Si", "4c", 0.4039, 0.25, 0.9274], ["O", "4c", 0.0507, 0.25, 0.716], ["O", "4c", 0.408, 0.25, 0.2652], ["O", "8d", 0.165, 0.5343, 0.2806]], "relaxed_in": "r²SCAN+U (U = 2.3 eV on Co)", "starting_structure": "a measured one from the Crystallography Open Database", "slab": {"atoms": 56, "thickness_A": 10.4, "surface_cell": {"a": 4.8, "b": 11.9, "gamma": 90.0}}}, "values": {"surface_energy_J_per_m2": null, "ionisation_energy_eV": null, "electron_affinity_eV": null}, "ground_state": {"method": "r²SCAN+U", "program": "dft", "energy_above_hull_meV_per_atom": 0, "magnetic_order": "antiferromagnetic"}, "notes_on_the_results": {"notes": ["The slab, or the cell that it's set against, may not have kept the crystal's state of spins and orbitals. So its figures are unreliable, and none is given as a value."], "on_the_method": {"known_error": "None applies, since it gives no value."}}, "run_times": {"this_property": ["The learned potential PET-OMat, first guess at the structure, which DFT may not use (28 atoms): 9 s on 4 vCPUs (AMD EPYC).", "The learned potential PET-OMat, screening and relaxations of candidate slabs, 4 runs: from 2.1 min (at most 96 atoms, 1 face) to 9.1 min (at most 200 atoms, 4 faces) on 16 vCPUs (AMD EPYC), summing to 20 min.", "r²SCAN+U relaxation in a fixed cell, 7 runs (spin-polarised): from 49 s (28 atoms, 40 k-points, 5 steps) to 4.5 min (56 atoms, 8 k-points, cell with vacuum, 7 steps) on 16 vCPUs (AMD EPYC), summing to 17 min.", "r²SCAN+U single point, 7 runs (spin-polarised): from 12 s (28 atoms, 40 k-points) to 2.4 min (56 atoms, 10 k-points, cell with vacuum) on 16 vCPUs, summing to 5.8 min.", "r²SCAN+U single point (28 atoms, 6 k-points, spin-polarised, cell with vacuum): 61 s on 4 vCPUs (AMD EPYC).", "r²SCAN+U single point with band energies, 2 runs (spin-polarised): 11 s (28 atoms, 30 k-points, bands at 1 k-point) and 2.3 min (56 atoms, 20 k-points, bands at 29 k-points, cell with vacuum) on 16 vCPUs (AMD EPYC).", "HSE06 single point with band energies (28 atoms, 30 k-points, bands at 2 k-points, spin-polarised): 1.9 min on 16 vCPUs (AMD EPYC).", "HSE06 single point (28 atoms, 6 k-points, spin-polarised, cell with vacuum): 18 min on 16 vCPUs (AMD EPYC).", "Together these used 18 vCPU-hours.", "These runs were for 3 cuts of its faces together."]}}